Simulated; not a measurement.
{"formula": "CaZn2WN4", "space_group": "Pmn2_1", "property": "piezoelectric response", "method": {"name": "r²SCAN, from the Berry phases and stresses of strained cells, the Born charges and the vibrations at Γ, at 0 K", "program": "dft", "known_error": "In our tests of r²SCAN on three crystals like wurtzite, d₃₃ was 2 to 20% from the measured one, and a soft crystal's coefficients, or those whose electrons' and atoms' parts largely cancel, can be much further off."}, "notes": ["The coefficients are the independent ones of one domain, in Voigt's notation, with x along a and y in the plane of a and b. e is for a held strain, and d for a free crystal. Both change sign in the inverted crystal.", "The values leave out spin–orbit coupling.", "The remaining notes are on the crystal's structure and ground state.", "The gap in r²SCAN is typically 20 to 30% too narrow, by our tests."], "values": {"largest_longitudinal_e_C_per_m2": 0.84, "largest_longitudinal_d_pC_per_N": 6.9, "largest_shear_d_pC_per_N": 14.6, "size_of_hydrostatic_d_pC_per_N": 1.4, "largest_longitudinal_g_mV_m_per_N": 55.8, "largest_thickness_coupling_k2_percent": 2.9, "largest_shear_thickness_coupling_k2_percent": 6.7, "largest_clamped_film_e31f_C_per_m2": 0.93, "largest_harvesting_figure_GPa": 7.5, "e_C_per_m2": {"e15": 0.05, "e24": 0.56, "e31": 0.33, "e32": 0.18, "e33": -0.84}, "d_pC_per_N": {"d15": 0.8, "d24": 14.6, "d31": 3.9, "d32": 1.5, "d33": -6.9}, "elastic_constants_GPa": {"C11": 225, "C12": 122, "C13": 107, "C22": 165, "C23": 79.8, "C33": 200, "C44": 38.3, "C55": 60.1, "C66": 61.9}}, "structure": {"cell": {"a": 7.142, "b": 5.632, "c": 5.36}, "sites": [["Ca", "2a", 0, 0.1861, 0], ["Zn", "4b", 0.2472, 0.3262, 0.4836], ["W", "2a", 0, 0.8096, 0.4788], ["N", "2a", 0, 0.1388, 0.5475], ["N", "2a", 0, 0.7783, 0.1318], ["N", "4b", 0.2107, 0.6621, 0.6099]], "relaxed_in": "r²SCAN", "starting_structure": "a calculated one from the Alexandria database"}, "ground_state": {"method": "r²SCAN", "program": "dft", "energy_above_hull_meV_per_atom": 4, "magnetic_order": "none"}, "notes_on_the_results": {"notes": ["The longitudinal e is largest in size along c, at −0.84 C/m². Of that, +1.05 comes from the electrons with the atoms held, and −1.89 from the atoms' shifts.", "A plate's most nearly longitudinal thickness vibration has a coupling k² of up to 2.9%, with the plate's normal along c. Along it, the static permittivity with the cell held is 13.1, and the stiffness against stretching is 200 GPa. A shear thickness vibration's k² is up to 6.7%, with the normal along b. Its motion is along (x, y, z) = (0.00, 0.00, 1.00), with an e of 0.56 C/m² in size and a stiffness at zero field of 38.3 GPa. The static permittivity along that normal is 12.8.", "In a film that its substrate holds in the plane, the transverse coefficient e₃₁,f, which is the charge on its faces for a stretch in the plane, is up to 0.93 C/m² in size, with the film's normal along (x, y, z) = (0.00, 0.88, 0.47). With that normal, e₃₁,f is −0.93 C/m² for a stretch along (x, y, z) = (0.00, −0.47, 0.88), against −0.12 for one across that. Of the −0.93, +0.79 comes from the electrons with the atoms held, and −1.72 from the atoms' shifts. The harvesting figure e₃₁,f²/ε is up to 7.5 GPa, with the normal along (x, y, z) = (0.00, 0.88, 0.47), where the film's relative permittivity is 13.0.", "In size, the largest longitudinal d is 6.9 pC/N, along c. The largest voltage coefficient g of a plate with electrodes on its faces, which is d over the free crystal's permittivity, both along its normal, is 55.8 mV m/N, along c. The largest shear coefficient of any cut is 14.6 pC/N in size, with the field along b, and the shear in a plane that contains the field. The hydrostatic coefficient, which is the polarisation that an equal pressure on all sides gives, is 1.4 pC/N in size. For a field along the polar axis, in whichever sense gives the larger result, the least of the three principal strain coefficients is −3.9 pC/N."]}, "run_times": {"this_property": ["r²SCAN DFPT Γ-point phonons, permittivity and Born charges with their ground state (16 atoms, 48 k-points, further k-points of its own for the field's response): 39 s on 16 vCPUs (AMD EPYC).", "r²SCAN single point with Berry-phase polarisation, 7 runs (16 atoms, 100 k-points): 20 to 27 s each on 4 vCPUs (AMD EPYC), summing to 2.7 min.", "Together these used 21 vCPU-minutes."]}}